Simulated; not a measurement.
{"formula": "MnPd5Au2", "space_group": "I4/mmm", "property": "Bader charges", "method": {"name": "r²SCAN, with Bader's analysis of the density", "program": "our DFT code", "known_error": "In our tests on over 100 crystals, our DFT code's and VASP's mean charges of an element differed by 0.01 e in the median, and by about 0.3 e at most, in perchlorates, where our DFT code's match a calculation with all the electrons."}, "notes": ["Sites are numbered by element in the order of the structure's list, and are given only where an element's atoms differ by 0.05 e or more.", "A Bader charge is not an oxidation state: in a salt it's usually smaller, and in an alloy it also counts how the atoms share the space.", "Our own script averages the atoms' charges, and gives any maximum of the density on a bond between two like atoms of a non-metal or metalloid to those atoms.", "Electrons between the atoms, as in an electride, count as an atom's unless the density has a maximum there.", "The values leave out spin–orbit coupling.", "The remaining notes are on the crystal's structure and ground state.", "r²SCAN can give a metal moments that are too large, or that the real one lacks, and can choose the wrong order."], "structure": {"cell": {"a": 5.639, "c": 7.819}, "sites": [["Mn", "2a", 0, 0, 0], ["Pd", "2b", 0, 0, 0.5], ["Pd", "8f", 0.25, 0.25, 0.25], ["Au", "4c", 0, 0.5, 0]], "relaxed_in": "r²SCAN", "starting_structure": "a calculated one from the Alexandria database"}, "values": {"mean_charges_e": {"Mn": 1.04, "Pd": -0.08, "Au": -0.31}, "charges_of_unlike_sites_e": {"Pd1": 0.04, "Pd2": -0.11}, "mean_basin_volumes_Å3": {"Mn": 10.9, "Pd": 15.5, "Au": 17.9}}, "ground_state": {"method": "r²SCAN", "program": "our DFT code", "energy_above_hull_meV_per_atom": 7, "magnetic_order": "antiferromagnetic"}, "notes_on_the_results": {"notes": ["The remaining notes are on the crystal's structure and ground state.", "The crystal lies 7 meV per atom above another structure of this formula, one built by analogy with a form of Mg₂MnPd₅, in space group Pbam."]}, "run_times": {"this_property": ["Our DFT code, r²SCAN single point with Bader charges (16 atoms, 500 k-points, spin-polarised): 1.9 min on 16 vCPUs (Intel Xeon)."]}}